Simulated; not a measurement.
{"formula": "Pd2AuBi", "space_group": "Fm-3m", "property": "surface energy and work function", "of": {"face": "(1 0 0)", "termination": "half a plane of AuBi, with 2 Pd at 1.66 Å beneath it as cut"}, "method": {"name": "r²SCAN on a slab", "program": "dft", "known_error": "In our r²SCAN tests, work functions were 0.2 eV too low on average and up to 0.7 (37 faces of 16 crystals), and five elements' mean surface energies within 21% of measurement; compounds' are untested."}, "notes": ["The surface stress is rough: in our test on one face of a metal, it went from 0.8 to 1.9 N/m with the mesh and the thickness.", "The cut leaves half of one plane on each side, and a face that ends in a whole plane can have very different values.", "The cut breaks 18.2 Au–Bi (3.32 Å), 18.2 Pd–Au (2.87 Å), 18.2 Pd–Bi (2.87 Å) and 9.1 Pd–Pd (3.32 Å) bonds per nm², for the two new faces together.", "The slab is bare and stoichiometric. A learned potential (PET-OMat) chose its cut and starting positions, from which r²SCAN relaxed it. A reconstruction may have been missed, and no other thickness was tried.", "The values leave out spin–orbit coupling."], "values": {"surface_energy_J_per_m2": 1.0, "work_function_eV": 4.43, "tensile_surface_stress_averaged_over_directions_N_per_m": 0.5, "outer_atoms_move_out_from_slab_middle_A": {"Au": -0.32, "Bi": -0.09}}, "structure": {"cell": {"a": 6.631}, "sites": [["Pd", "8c", 0.25, 0.25, 0.25], ["Au", "4a", 0, 0, 0], ["Bi", "4b", 0.5, 0.5, 0.5]], "relaxed_in": "r²SCAN", "starting_structure": "a calculated one from the Materials Project", "slab": {"atoms": 40, "thickness_A": 16.6, "surface_cell": {"a": 6.63, "b": 6.63, "gamma": 90.0}}}, "ground_state": {"method": "r²SCAN", "program": "dft", "energy_above_hull_meV_per_atom": 25, "magnetic_order": "none"}, "notes_on_the_results": {"notes": ["Another cut of this face gives 1.07 J/m², as the mean of its two sides.", "Another cut of this face gives 1.09 J/m²."]}, "run_times": {"this_property": ["The learned potential PET-OMat, first guess at the structure, which DFT may not use (4 atoms): 11 s on 4 vCPUs (AMD EPYC).", "The learned potential PET-OMat, screening and relaxations of candidate slabs, 3 runs (at most 112 atoms): from 22 s (1 face) to 71 s (8 faces) on 16 vCPUs (Intel Xeon), summing to 2.0 min.", "r²SCAN relaxation in a fixed cell, 6 runs (cell with vacuum): from 13 s (16 atoms, 64 k-points, 4 steps) to 69 s (40 atoms, 36 k-points, 5 steps) on 16 vCPUs, summing to 4.0 min.", "r²SCAN single point, 7 runs: from 11 s (16 atoms, 144 k-points, cell with vacuum) to 2.4 min (40 atoms, 81 k-points, cell with vacuum) on 16 vCPUs, summing to 8.2 min.", "r²SCAN single point, 4 runs: from 24 s (4 atoms, 2,448 k-points) to 60 s (8 atoms, 1,620 k-points) on 4 vCPUs (AMD EPYC), summing to 2.9 min.", "Together these used 4.0 vCPU-hours.", "These runs were for 6 cuts of its faces together."]}}